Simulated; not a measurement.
{"formula": "Cu2ZnSbS4", "space_group": "I-42m", "property": "optical response and colour of a metal", "method": {"name": "r²SCAN", "program": "dft", "known_error": "In our tests on 21 metals, its reflectance near 633 nm missed the measured one by 4 percentage points in the median, but by 19 to 28 in copper, TiN and AuAl₂, and in an earlier test by 38 in VN."}, "notes": ["The spectrum is that of independent particles, without local fields or spin–orbit coupling. The free electrons' damping isn't calculated, but taken as 0.1 eV. The transitions between bands are smeared by 0.1 eV, and their lifetimes, which would smooth peaks and dips, are left out.", "A reflectance is a flat surface's at normal incidence, and the colour is that of its mirror reflection in daylight. They and ε are means over polarisations. The film is free-standing and has that mean ε, and the sunlight is AM1.5G. The sphere is far smaller than the wavelength, and a value for a range is a mean over photon energy. The dip is the lowest clear local minimum from 390 to 750 nm, and its place is only rough.", "r²SCAN puts the filled d bands of Cu too high, so any transitions from them begin too low, in a true metal by some tenths of an eV.", "The lowest plasmon is taken as the first energy at which ε₁ rises through zero with an ε₂ under 2, or under 5 if that zero is sharp. The strongest peak of energy loss can lie far higher. Over 8 eV ε₁ often grazes zero, so the plasmon can be many eV wide, and another zero could have counted. Its energy hasn't been tested against measurement."], "values": {"unscreened_plasma_energy_of_free_electrons_eV": 1.97, "least_unscreened_plasma_energy_over_polarisations_eV": 1.21, "polarisation_of_plasmon_and_onset": "across c", "lowest_plasmon_eV": 17.85, "interband_onset_eV": 0.41, "reflectance_percent": {"450 nm": 29, "550 nm": 28, "633 nm": 27, "650 nm": 26}, "permittivity_at_633_nm": {"ε1": 9.2, "ε2": 3.2}, "dip_in_reflectance": {"wavelength_nm": 520, "reflectance_percent": 26}, "interband_ε2": {"0.5 eV": 2.8, "0.75 eV": 4.7, "1 eV": 4.9, "1.25 eV": 3.2, "1.5 eV": 4.6, "2 eV": 3.7, "3 eV": 6.2, "5 eV": 6.8}, "colour_CIELAB": {"L*": 60, "a*": 3, "b*": -1, "C*": 3}, "sunlight_absorbed_by_an_opaque_piece_percent": 73, "daylight_through_a_10_nm_film_percent": 56, "width_of_hyperbolic_range_eV": 0.17, "absorption_of_a_small_sphere_in_water_um2_per_um3": {"400 to 700 nm": 8.0, "700 to 1350 nm": 4.9}, "mean_interband_ε2_from_800_to_2500_nm": 4.2}, "structure": {"cell": {"a": 5.49, "c": 10.847}, "sites": [["Cu", "4d", 0, 0.5, 0.25], ["Zn", "2a", 0, 0, 0], ["Sb", "2b", 0, 0, 0.5], ["S", "8i", 0.2323, 0.2323, 0.1373]], "relaxed_in": "r²SCAN", "starting_structure": "a calculated one from the Open Quantum Materials Database"}, "ground_state": {"method": "r²SCAN", "program": "dft", "energy_above_hull_meV_per_atom": 101, "magnetic_order": "none"}, "notes_on_the_results": {"notes": ["The free electrons' plasma energy is 1.97 eV (2.3 across c and 1.2 along c). The plasmon is given for light polarised across c, where the crystal conducts best. That polarisation's ε₁ first rises through zero at 0.65 eV, but with an ε₂ of 4.8 that is too damped to count as a plasmon. With such a loss a zero counts only if its width is under a fifth of its energy, and this one's width is 0.31 eV. The lowest zero that is sharp, or has little loss, is the plasmon at 17.85 eV.", "Up to 8 eV, the mean ε₂ of the transitions between bands has 5 peaks, of which the lowest in energy and the most prominent are 5.1 at 0.9 eV, 4.8 at 1.6 eV, 9.1 at 3.5 eV and 8.6 at 6.4 eV. For light polarised across c, the ε₂ of the transitions between bands first reaches 1 at 0.41 eV. A clear window, in which it stays under 1 just above the plasmon, is looked for only where the plasmon lies under 5 eV.", "Between 0.5 and 5 eV, a small sphere of it in water absorbs with its most prominent peak at 3.84 eV, where its cross-section for each volume is 30 μm² per μm³ and ε is 0.95 + 6.5i for the polarisation that absorbs most. The sphere's plasmon needs ε₁ near −3.5 and a small ε₂.", "From 0.35 eV to 0.52 eV the crystal is hyperbolic: ε₁ is negative for one polarisation and positive for another, and in both larger in size than ε₂. The loss matters least at 0.42 eV, where ε is −15 + 7.6i across c and 8.9 + 4.6i along c. Its lower end is set by the positive ε₁, and just beyond it ε is 4.5 + 4.5i along c. Its upper end is set by the negative ε₁, and just beyond it ε is −5.1 + 5.5i across c."]}, "run_times": {"this_property": ["r²SCAN single point with independent-particle optics (8 atoms, 392 k-points, 196-point k-mesh for the optics, 93 bands, k·p interpolation between the k-points): 48 s on 4 vCPUs (AMD EPYC)."]}}